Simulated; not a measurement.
{"formula": "Bi(HF)(BF4)2F", "space_group": "P2_1/m", "property": "refractive index and optical absorption", "method": {"name": "r²SCAN+rVV10 by independent particles, moved to HSE06's gap, without excitons, local fields, phonons or spin–orbit coupling", "program": "dft", "known_error": "In our tests on 54 crystals with direct gaps over 1.2 eV, it missed the refractive index measured below the gap by 3% on average, while Abbe numbers were about a quarter too high, and absorption near the edge was often only half the measured."}, "notes": ["Local fields would lower the index and the absorption most for light polarised perpendicular to its layers. In our tests on four layered semiconductors, that index less the one within the layers was 0.2 to 0.6 too high, so a large birefringence may be half the real one, and a small one many times too small or of the wrong sign. If p, d or f levels of Bi form a band edge, spin–orbit coupling mixes them, which can shrink the spread between polarisations.", "The onsets share the error of HSE06's gap. In our tests on 56 compounds of Tl, Pb or Bi, HSE06 without spin–orbit coupling missed the measured gap by 0.5 eV on average, and was usually too wide.", "Coordinates of k are in the reciprocal axes of the conventional cell.", "The remaining notes are on the crystal's structure and ground state.", "Without spin–orbit coupling, the gap in r²SCAN+rVV10 of a compound of Pb, Bi or Po can be far wider than the real one, as it is in PbTe and Bi₂Te₃.", "With spin–orbit coupling a gap in r²SCAN+rVV10 is usually too narrow, so it needn't be nearer the real one than the gap without."], "caution": "Some of these results are doubtful; see the notes after them.", "structure": {"cell": {"a": 6.891, "b": 5.841, "c": 8.665, "beta": 111.12}, "sites": [["Bi", "2e", 0.2227, 0.25, 0.1532], ["B", "2e", 0.4234, 0.25, 0.8118], ["B", "2e", 0.751, 0.25, 0.5477], ["H", "2e", 0.929, 0.25, 0.3451], ["F", "2a", 0, 0, 0], ["F", "2e", 0.2652, 0.25, 0.8819], ["F", "2e", 0.3417, 0.25, 0.6447], ["F", "2e", 0.5785, 0.25, 0.4028], ["F", "2e", 0.9329, 0.25, 0.5097], ["F", "2e", 0.9212, 0.25, 0.23], ["F", "4f", 0.2469, 0.5546, 0.3573], ["F", "4f", 0.4497, 0.555, 0.1269]], "relaxed_in": "r²SCAN+rVV10", "starting_structure": "a guess, made by putting other elements into another crystal's structure, and relaxing or resizing it with learned potentials"}, "values": {"refractive_index_at_long_wavelengths": 1.5, "electronic_permittivity": 2.24, "refractive_index_at_589_nm": 1.51, "refractive_index_at_589_nm_by_polarisation": {"along a": 1.5, "along b": 1.51, "perpendicular to the ab plane": 1.51}, "birefringence_at_long_wavelengths": 0.011, "birefringence_at_589_nm": 0.012, "abbe_number": 65, "onset_of_direct_absorption_at_1_per_μm_eV": 7.69, "onset_above_band_gap_eV": 0.0, "onset_of_direct_absorption_at_10_per_μm_eV": 7.74, "direct_absorption_at_589_nm_per_μm": 0, "efficiency_of_an_ideal_solar_cell_0.5_μm_thick_by_direct_absorption_percent": 0.0}, "ground_state": {"method": "r²SCAN+rVV10", "program": "dft", "energy_above_hull_meV_per_atom": 0, "magnetic_order": "none"}, "notes_on_the_results": {"notes": ["Every transition is moved up by 0.98 eV, which makes the least direct gap 7.69 eV, as in HSE06. That is also its band gap.", "The transition across r²SCAN+rVV10's least direct gap, at the zone-boundary point k = (0.5, 0, −0.5), is allowed: its Kane energy 2|p|²/m is 2.70 eV, as a mean over polarisations.", "Some polarisation reaches 1 per μm at 7.69 eV, and at 7.90 eV all of them do, a spread of 0.21 eV. The first polarisation lies at 36° from c and the last along b, 90° apart.", "Up to 15 eV, the mean ε₂, smoothed by 0.1 eV, has peaks of 3.5 at 8.4 eV, 2.5 at 9.0 eV, 1.4 at 10.5 eV and 0.85 at 12.5 eV.", "Spin–orbit coupling, which is left out, narrows the least direct gap by 1.75 eV, and may move the onsets by as much."]}, "run_times": {"this_property": ["HSE06 single point with band energies (28 atoms, 24 k-points, bands at 5 k-points): 33 s on 16 vCPUs (Intel Xeon).", "r²SCAN+rVV10 single point with independent-particle optics (28 atoms, 60 k-points, 30-point k-mesh for the optics, 177 bands, k·p interpolation between the k-points): 47 s on 16 vCPUs (Intel Xeon).", "r²SCAN+rVV10 single point with independent-particle optics (28 atoms, 60 k-points, 1 k-point for the optics, 57 empty bands): 17 s on 16 vCPUs (Intel Xeon).", "Together these used 26 vCPU-minutes."]}}